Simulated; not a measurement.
{"reaction": "[Bi(C₆H₅O₇)(H₂O)₄] ⇌ [Bi(C₆H₄O₇)(H₂O)₃]⁻ + H₂O + H⁺", "what": "Loss of a proton from Bi(III) with 1 × citrate, at a net charge of 0", "ligand": {"name": "citrate", "as_a_neutral_molecule": "C₆H₈O₇", "SMILES_without_its_movable_protons,_and_with_its_donors_numbered": "[O-:1]C(CC([O-:4])=[O:5])(CC([O-:6])=[O:7])C([O-:2])=[O:3]"}, "about": "An equilibrium in water at 25 °C and infinite dilution, of the sort that decides what wet etches, cleans and polishes dissolve and keep in solution. A complex here has one central atom, and is given in its lowest form found, with whatever number of bound waters that has. Ions and ligands are crossed to fill series, so many of these species would really precipitate, polymerise or react further, or form too slowly to be seen, and none of that is considered.", "series": ["Loss of a proton from M(III) with 1 × citrate, at a net charge of 0", "Loss of a proton from Bi(III) with 1 × L, at a net charge of 0", "Loss of a proton from Bi(III) with n × citrate, at a net charge of +3 − 3n", "Loss of a proton from Bi(III) with 1 × citrate, at a net charge of q"], "method": {"solvent": "There are two models of the water, both inside a continuum. The fuller one gives each solute 12 explicit outer waters, beyond any that are bound to its centre. The other has no outer waters. The continuum has no hydrogen bonds, and hydrates small or highly charged ions too weakly, so without outer waters a reaction that neutralises charge is often too favourable by many powers of ten.", "structures": "The learned potential OrbMol-v2, with a cheap continuum and corrections from DFT, searched the number of bound waters, the donors, the protons' places, the shape and the conformation. The lowest forms were then relaxed in B3LYP-D4 by PySCF, in C-PCM water with SMD's radii, with def2-SVP on H to F, def2-TZVP on heavier atoms (less the main groups' f functions), and diffuse functions on N, chalcogens and halogens. They were ranked by their free energy in ωB97M-V, the main method, less 8 kJ/mol for each bound water, which is our estimate of its gain from outer waters. The lowest was given outer waters, as were any close second and any likely form with one or two more bound waters, which may last only among outer ones. The lowest of those was then taken, by that method and the potential's vibrations, or by DFT's own where those were in doubt. It's used in every method. The model with no outer waters uses the form from which that cluster was begun, which needn't be its own lowest. Except under its clusters, a species is described below as it is with no outer waters.", "outer_waters": "The learned potential searched about 250 arrangements of the outer waters on that form, and B3LYP-D4 relaxed the whole of the likeliest cluster in which the solute keeps its protons and ligands. Its vibrations are from one-sided differences of DFT's forces, less the potential's estimate of their anharmonic error. A solute X has the chemical potential of X(H₂O)₁₂, less that of (H₂O)₁₂ at a twelfth of the liquid's concentration. One minimum so stands for the liquid's many arrangements. Bound waters may come off as it relaxes, which leaves more than 12 outer ones, and those further ones are subtracted at water's own chemical potential. The solute's conformation isn't searched again among the waters, so it may keep an inner hydrogen bond that they would really open. A free ligand, or an ion with only water's ligands, usually has the mean of two or three independent searches. Any CCSD(T) value with outer waters is ωB97M-V's, plus what CCSD(T) changes in the reaction without them, in which each proton is for this counted as H₃O⁺ less H₂O. There is none if a species has another form among the waters.", "free_energies": "All methods share the terms for nuclear motion: a rigid rotor with B3LYP-D4's unscaled harmonic vibrations, from differences of its forces, with Grimme's free-rotor entropy for modes under about 100 cm⁻¹. Small imaginary wavenumbers, which waters' nearly free turns often give, count as real. The terms include the spin's multiplicity and the symmetry number, which for a complex and its clusters is that of its donors on the nearest ideal polyhedron, halved if it's chiral and its ligand isn't. A linear complex has the whole molecule's, if that is larger. Other forms, conformers and orbital degeneracy aren't counted. Solutes are at 1 mol/L, and water is the pure liquid.", "energies": "Final energies are single points by PySCF, in the def2-TZVPD basis with density fitting, in SMD's continuum of water at 25 °C, with SMD18's radii for Br and I and at least 2 Å for each metal. Elements past Kr have def2's scalar-relativistic core potentials, and there is no other relativity, no spin–orbit coupling and no counterpoise correction. The second continuum is C-PCM, with 1.2 times the van der Waals radii (1.32 Å for H, and at least 2.4 Å for metals) and no surface tensions. The values in a vacuum are on the same structures. There most ions with two or more negative charges don't bind their last electrons, which only the basis holds in.", "water": "With outer waters, a water molecule's chemical potential is the step from (H₂O)₁₂ to (H₂O)₁₃, by the means of about 16 searches of each. Without them, it's that of one molecule in the continuum, at 55.34 mol/L.", "protons": "With outer waters, the proton's chemical potential is calculated, as the step from (H₂O)₁₂ to H⁺(H₂O)₁₂. Without them it isn't calculated: its hydration free energy is −1112.5 kJ/mol, which Tissandier and colleagues derived from measurements (as given by Kelly, Cramer and Truhlar, J. Phys. Chem. B 111, 408).", "properties": "Charges, spins and Wiberg's bond orders are of ωB97M-V's orbitals in SMD, in intrinsic atomic orbitals that are built on the free atoms' Hartree–Fock orbitals. The frontier levels are that calculation's too, where the lowest empty one is often a diffuse state, and the dipole is about the centre of mass.", "tests": "Of 464 species that were searched again with twice the starts, 13 came out over 14 kJ/mol lower with outer waters, which is 2.5 powers of ten in a constant, and 13 as much higher. The largest fall was 25 kJ/mol. Of 925 searches of outer waters on ions that had several, 1 ended over 25 kJ/mol above their middle one, or the lower of two. Such a stray is left out, but wouldn't be noticed in a complex with a ligand, which nearly always has only one. In 189 reactions with no outer waters, ωB97M-V/def2-QZVPPD was 2.9 kJ/mol from the main method on average (4.2% of their free energies' mean size). In 189 reactions with no outer waters, ωB97M-V by Psi4 was 0.9 kJ/mol from the main method on average (1.3% of their free energies' mean size).", "runs": "The runs below include those on rival forms, whose warnings needn't apply to the forms that are used."}, "results": [{"model": "with 12 outer waters", "equation": "[Bi(C₆H₅O₇)(H₂O)₄] ⇌ [Bi(C₆H₄O₇)(H₂O)₃]⁻ + H₂O + H⁺", "known_error": "Against 183 pKa values of complexes and oxoacids that were measured, or follow from measured constants, ωB97M-V's values with 12 outer waters were 1.6 powers of ten off on average (26% of their mean size), with a mean error of −0.3. The other methods' average misses were: PBE0-D3(BJ) 2.2, r²SCAN-D4 2.6, CCSD(T) 2.1 (on 81). Between like-charged cases that differ only in the ion or the ligand, the 1548 changes were off by 55% of their measured mean size, and 90% of the 1221 of a power of ten or more had the right sign. Within one oxidation state, the 563 changes were off by 80% of their measured mean size, and 85% of the 362 of a power of ten or more had the right sign. The check of ωB97M-V, whose marks were 2 powers of ten, 50% and 85%, was missed. For the 50 with this case's charges, the mean error was −1.0, with a standard deviation of 2.2. For the 4 with this ion, the mean error was +0.4. For the 13 with this ligand, the mean error was −0.9, with a standard deviation of 1.4.", "scatter": "Independent searches of one solute's outer waters scatter by about 6 kJ/mol, which here is a standard deviation of about 1.4 in the value.", "pKa": {"ωB97M-V": 4.5, "PBE0-D3(BJ)": 4.6, "r²SCAN-D4": 4.0}, "agreement": "The 3 methods agree in sign, and span 0.6, or 13% of ωB97M-V's value. They share the structures and the model of the water, whose errors aren't in that spread."}, {"model": "with no outer waters", "equation": "[Bi(C₆H₅O₇)(H₂O)₄] ⇌ [Bi(C₆H₄O₇)(H₂O)₃]⁻ + H₂O + H⁺", "known_error": "Against 184 pKa values of complexes and oxoacids that were measured, or follow from measured constants, ωB97M-V's values with no outer waters were 3.7 powers of ten off on average (61% of their mean size), with a mean error of −1.6. The other methods' average misses were: PBE0-D3(BJ) 3.7, r²SCAN-D4 3.6, LC-ωPBE-D3(BJ) 3.8, CCSD(T) 4.3 (on 98). Between like-charged cases that differ only in the ion or the ligand, the 1583 changes were off by 91% of their measured mean size, and 87% of the 1256 of a power of ten or more had the right sign. Within one oxidation state, the 564 changes were off by 118% of their measured mean size, and 85% of the 363 of a power of ten or more had the right sign. The check of ωB97M-V, whose marks were 2 powers of ten, 50% and 85%, was missed. For the 51 with this case's charges, the mean error was −1.4, with a standard deviation of 3.9. For the 4 with this ion, the mean error was −2.9. For the 13 with this ligand, the mean error was −1.4, with a standard deviation of 2.1.", "pKa": {"ωB97M-V": 4.2, "PBE0-D3(BJ)": 7.7, "r²SCAN-D4": 6.4, "LC-ωPBE-D3(BJ)": 7.1}, "agreement": "The 4 methods agree in sign, and span 3.5, or 83% of ωB97M-V's value. They share the structures and the model of the water, whose errors aren't in that spread.", "in_another_continuum": {"ωB97M-V in C-PCM": 7.1}}], "free_energy's_parts_kJ_per_mol": {"ωB97M-V energy in a vacuum": 1404.1, "ωB97M-V SMD solvation": -201.9, "the protons' cited hydration": -1112.5, "B3LYP-D4 nuclear motion, with spin and symmetry": -65.7, "total with no outer waters": 23.9, "ωB97M-V change to the model with outer waters": 1.8, "total with 12 outer waters": 25.7}, "species": [{"species": "[Bi(C₆H₅O₇)(H₂O)₄]", "spin": "singlet", "coordination_number": 7, "shape": "distorted capped trigonal prismatic", "bonds_to_the_centre": [{"donor": "alcohol O of C₆H₅O₇", "B3LYP-D4_lengths_Å": [2.181], "ωB97M-V_bond_orders": [0.53]}, {"donor": "carboxyl O (like atom 2) of C₆H₅O₇", "B3LYP-D4_lengths_Å": [2.321], "ωB97M-V_bond_orders": [0.37]}, {"donor": "carboxyl O (like atom 4) of C₆H₅O₇", "B3LYP-D4_lengths_Å": [2.321], "ωB97M-V_bond_orders": [0.37]}, {"donor": "H₂O", "B3LYP-D4_lengths_Å": [2.614, 2.634, 2.658, 2.695], "ωB97M-V_bond_orders": [0.18, 0.17, 0.16, 0.15]}], "ωB97M-V_charges_e": {"Bi": 1.76, "C₆H₅O₇": -2.15, "H₂O, on average": 0.1}, "the_ligands'_movable_protons_are_on": {"carboxyl O (like atom 4)": 1}, "most_positive_proton": {"on": "O", "ωB97M-V_charge_e": 0.427, "B3LYP-D4_bond_length_Å": 0.971}, "ωB97M-V_levels_eV": {"highest filled": -9.777, "lowest empty": 0.641}, "ωB97M-V_dipole_D": 23.73, "ωB97M-V_SMD_solvation_energy_kJ_per_mol": -296.2, "B3LYP-D4_zero_point_energy_kJ_per_mol": 555.9, "symmetry_number": 0.5, "searched": {"relaxations by the learned potential": 308, "constitutions ranked by DFT": 32, "forms that DFT began to relax": 9}, "other_forms": [{"form": "[Bi(C₆H₅O₇)(H₂O)₃]", "spin": "singlet", "shape": "octahedral", "donors": {"alcohol O of C₆H₅O₇": 1, "carboxyl O (like atom 4) of C₆H₅O₇": 1, "carboxyl O (like atom 2) of C₆H₅O₇": 1, "H₂O": 3}, "the_ligands'_movable_protons_are_on": {"carboxyl O (like atom 4)": 1}, "free_energy_above_it_with_no_outer_waters_kJ_per_mol": {"ωB97M-V": -5.1, "PBE0-D3(BJ)": -8.4, "r²SCAN-D4": -3.2, "LC-ωPBE-D3(BJ)": -9.6}}, {"form": "[Bi(C₆H₅O₇)(H₂O)₂]", "spin": "singlet", "shape": "square pyramidal", "donors": {"alcohol O of C₆H₅O₇": 1, "carboxyl O (like atom 4) of C₆H₅O₇": 1, "carboxyl O (like atom 2) of C₆H₅O₇": 1, "H₂O": 2}, "the_ligands'_movable_protons_are_on": {"carboxyl O (like atom 4)": 1}, "free_energy_above_it_with_no_outer_waters_kJ_per_mol": {"ωB97M-V": -10.3, "PBE0-D3(BJ)": -7.3, "r²SCAN-D4": -2.7, "LC-ωPBE-D3(BJ)": -12.7}}], "B3LYP-D4_harmonic_wavenumbers_cm⁻¹": "29 34 43 47 51 56 65 68 76 84 84 96 109 112 124 125 149 162 174 178 181 188 203 224 230 251 284 321 323 326 371 378 387 388 407 424 432 449 462 503 539 561 572 618 678 714 739 826 847 898 908 940 950 969 1070 1094 1160 1202 1270 1295 1323 1338 1367 1383 1395 1402 1487 1559 1564 1566 1574 1608 1652 1741 2826 3056 3060 3121 3162 3747 3748 3750 3752 3826 3828 3829 3832", "B3LYP-D4_atoms_Å": "Bi 0.000 0.000 0.000; O -0.815 0.785 -1.864; C -2.200 0.526 -2.025; C -2.423 -0.901 -2.562; C -1.938 -2.080 -1.720; O -1.127 -1.893 -0.732; O -2.331 -3.215 -2.035; C -2.757 1.542 -3.043; C -2.470 2.995 -2.711; O -3.235 3.906 -2.993; O -1.307 3.243 -2.126; C -2.944 0.675 -0.660; O -2.211 0.584 0.393; O -4.169 0.841 -0.637; H -1.899 -0.976 -3.529; H -3.491 -1.060 -2.770; H -2.272 1.344 -4.014; H -3.837 1.416 -3.178; O -0.080 2.376 1.088; O -0.734 -1.073 2.360; O 1.685 -1.351 -1.508; O 1.873 1.580 -1.030; H -0.971 2.510 1.451; H 1.210 -2.123 -1.857; H -1.688 -1.254 2.331; H 1.692 2.482 -0.718; H 2.747 1.363 -0.667; H -0.323 -1.942 2.494; H 0.520 2.458 1.847; H -0.856 2.348 -1.947; H 1.935 -0.836 -2.292", "forms_compared_with_outer_waters": {"about": "Each is from its own search, and as DFT left it. Their free energies are by ωB97M-V and the learned potential's vibrations, and are unsure by about 10 kJ/mol. ", "forms": [{"form": "[Bi(C₆H₅O₇)(H₂O)₄]", "spin": "singlet", "shape": "capped trigonal prismatic", "donors": {"alcohol O of C₆H₅O₇": 1, "carboxyl O (like atom 4) of C₆H₅O₇": 1, "carboxyl O (like atom 2) of C₆H₅O₇": 1, "H₂O": 4}, "the_ligands'_movable_protons_are_on": {"carboxyl O (like atom 4)": 1}, "free_energy_kJ_per_mol": 0}, {"form": "[Bi(C₆H₅O₇)(H₂O)₅]", "spin": "singlet", "shape": "dodecahedral", "donors": {"alcohol O of C₆H₅O₇": 1, "carboxyl O (like atom 4) of C₆H₅O₇": 1, "carboxyl O (like atom 2) of C₆H₅O₇": 1, "H₂O": 5}, "the_ligands'_movable_protons_are_on": {"carboxyl O (like atom 4)": 1}, "free_energy_kJ_per_mol": 2}, {"form": "[Bi(C₆H₅O₇)(H₂O)₂]", "spin": "singlet", "shape": "square pyramidal", "donors": {"alcohol O of C₆H₅O₇": 1, "carboxyl O (like atom 4) of C₆H₅O₇": 1, "carboxyl O (like atom 2) of C₆H₅O₇": 1, "H₂O": 2}, "the_ligands'_movable_protons_are_on": {"carboxyl O (like atom 4)": 1}, "free_energy_kJ_per_mol": 6}]}, "its_clusters_with_outer_waters": [{"hydrogen_bonds_given_to_the_outer_waters": 8, "hydrogen_bonds_taken_from_them": 9, "ωB97M-V_charge_on_them_e": 0.07, "B3LYP-D4_bonds_to_the_centre_Å": {"alcohol O of C₆H₅O₇": [2.268], "carboxyl O (like atom 2) of C₆H₅O₇": [2.3], "carboxyl O (like atom 4) of C₆H₅O₇": [2.374], "H₂O": [2.553, 2.569, 2.605, 2.656]}, "ωB97M-V_chemical_potential_less_that_with_no_outer_waters_kJ_per_mol": -20.4}], "the_first_cluster's_B3LYP-D4_atoms_Å": "Bi 0.000 0.000 0.000; O -0.282 0.089 -2.248; C -1.618 -0.155 -2.651; C -1.836 -1.667 -2.837; C -1.350 -2.517 -1.670; O -1.217 -1.971 -0.518; O -1.118 -3.730 -1.861; C -1.868 0.588 -3.987; C -1.528 2.062 -3.903; O -2.226 2.953 -4.374; O -0.398 2.347 -3.277; C -2.605 0.409 -1.585; O -2.117 0.771 -0.464; O -3.817 0.509 -1.858; H -1.314 -1.997 -3.747; H -2.907 -1.884 -2.985; H -1.204 0.143 -4.747; H -2.904 0.469 -4.320; O -0.183 2.344 0.995; O -1.063 -0.719 2.225; O 1.940 -1.793 -0.281; O 2.036 1.293 -0.986; H -1.068 2.549 1.392; H 1.564 -2.681 -0.066; H -2.016 -0.427 2.306; H 1.802 2.248 -1.017; H 2.711 1.177 -0.284; H -1.042 -1.710 2.289; H 0.503 2.299 1.717; H -0.088 1.481 -2.810; H 2.029 -1.779 -1.269; O 1.834 1.881 2.719; H 1.376 1.304 3.377; H 2.395 1.268 2.198; O 0.399 0.190 4.349; H -0.193 0.646 4.966; H -0.187 -0.141 3.623; O 0.803 3.828 -1.090; H 0.290 3.557 -1.872; H 0.331 3.418 -0.328; O -5.276 -0.217 0.408; H -5.481 -1.154 0.274; H -4.799 0.058 -0.409; O 0.648 -4.193 0.203; H 1.088 -5.054 0.145; H -0.008 -4.164 -0.541; O -2.730 2.862 1.804; H -3.248 3.025 0.969; H -2.920 3.613 2.386; O -0.835 -3.416 2.408; H -0.277 -3.746 1.664; H -0.359 -3.665 3.214; O -3.522 0.288 2.509; H -3.286 1.228 2.335; H -4.140 0.054 1.776; O 1.753 -1.545 -2.993; H 0.994 -0.925 -2.846; H 2.441 -1.010 -3.416; O 3.411 0.136 1.122; H 4.343 -0.051 1.306; H 3.038 -0.684 0.726; O -4.135 3.200 -0.504; H -3.582 3.750 -1.109; H -4.162 2.319 -0.924; O -2.559 4.779 -2.161; H -2.402 4.282 -2.989; H -1.680 4.860 -1.756"}, {"species": "[Bi(C₆H₄O₇)(H₂O)₃]⁻", "spin": "singlet", "coordination_number": 6, "shape": "distorted pentagonal pyramidal", "bonds_to_the_centre": [{"donor": "alcohol O of C₆H₄O₇", "B3LYP-D4_lengths_Å": [2.113], "ωB97M-V_bond_orders": [0.64]}, {"donor": "carboxyl O (like atom 2) of C₆H₄O₇", "B3LYP-D4_lengths_Å": [2.291], "ωB97M-V_bond_orders": [0.39]}, {"donor": "carboxyl O (like atom 4) of C₆H₄O₇", "B3LYP-D4_lengths_Å": [2.378], "ωB97M-V_bond_orders": [0.32]}, {"donor": "H₂O", "B3LYP-D4_lengths_Å": [2.531, 2.603, 2.665], "ωB97M-V_bond_orders": [0.23, 0.18, 0.16]}], "ωB97M-V_charges_e": {"Bi": 1.75, "C₆H₄O₇": -3.0, "H₂O, on average": 0.08}, "most_positive_proton": {"on": "O", "ωB97M-V_charge_e": 0.425, "B3LYP-D4_bond_length_Å": 0.971}, "ωB97M-V_levels_eV": {"highest filled": -9.439, "lowest empty": 0.747}, "ωB97M-V_dipole_D": 28.53, "ωB97M-V_SMD_solvation_energy_kJ_per_mol": -467.3, "B3LYP-D4_zero_point_energy_kJ_per_mol": 467.5, "symmetry_number": 0.5, "searched": {"relaxations by the learned potential": 308, "constitutions ranked by DFT": 32, "forms that DFT began to relax": 9}, "other_forms": [{"form": "[Bi(C₆H₄O₇)(H₂O)₂]⁻", "spin": "singlet", "shape": "square pyramidal", "donors": {"alcohol O of C₆H₄O₇": 1, "carboxyl O (like atom 4) of C₆H₄O₇": 1, "carboxyl O (like atom 2) of C₆H₄O₇": 1, "H₂O": 2}, "free_energy_above_it_with_no_outer_waters_kJ_per_mol": {"ωB97M-V": -8.2, "PBE0-D3(BJ)": -11.6, "r²SCAN-D4": -6.6, "LC-ωPBE-D3(BJ)": -13.0}}, {"form": "[Bi(C₆H₄O₇)(H₂O)₄]⁻", "spin": "singlet", "shape": "pentagonal bipyramidal", "donors": {"alcohol O of C₆H₄O₇": 1, "carboxyl O (like atom 4) of C₆H₄O₇": 1, "carboxyl O (like atom 2) of C₆H₄O₇": 1, "H₂O": 4}, "free_energy_above_it_with_no_outer_waters_kJ_per_mol": {"ωB97M-V": 10.0, "PBE0-D3(BJ)": 10.0, "r²SCAN-D4": 8.1, "LC-ωPBE-D3(BJ)": 13.4}}], "B3LYP-D4_harmonic_wavenumbers_cm⁻¹": "31 35 47 59 72 82 97 112 118 130 143 150 164 176 189 202 225 229 239 256 267 274 303 314 376 395 410 416 441 459 505 523 544 547 614 620 637 696 705 724 823 848 895 908 921 942 949 1075 1089 1173 1202 1263 1306 1327 1364 1375 1394 1399 1423 1554 1564 1582 1595 1596 1643 3054 3064 3113 3117 3166 3735 3744 3802 3820 3820", "B3LYP-D4_atoms_Å": "Bi 0.000 0.000 0.000; O -0.976 1.874 0.038; C -0.210 2.897 0.648; C -0.635 4.221 0.012; C -0.412 4.321 -1.504; O 0.375 3.505 -2.075; O -1.011 5.254 -2.099; C -0.492 2.897 2.166; C -0.171 1.615 2.942; O 0.083 0.514 2.320; O -0.188 1.678 4.185; C 1.325 2.694 0.469; O 1.720 1.505 0.156; O 2.102 3.628 0.701; H -1.704 4.386 0.218; H -0.093 5.057 0.480; H -1.570 3.083 2.307; H 0.037 3.725 2.661; O -2.066 -0.430 -1.523; O -2.105 -0.981 1.307; O 0.554 0.844 -2.320; H -2.836 -0.524 -0.938; H -2.262 0.349 -2.070; H -2.162 -1.949 1.258; H -1.853 -0.789 2.226; H -0.082 0.572 -3.000; H 0.457 1.836 -2.235", "forms_compared_with_outer_waters": {"about": "Each is from its own search, and as DFT left it. Their free energies are by ωB97M-V and the learned potential's vibrations, and are unsure by about 10 kJ/mol. ", "forms": [{"form": "[Bi(C₆H₄O₇)(H₂O)₃]⁻", "spin": "singlet", "shape": "pentagonal pyramidal", "donors": {"alcohol O of C₆H₄O₇": 1, "carboxyl O (like atom 4) of C₆H₄O₇": 1, "carboxyl O (like atom 2) of C₆H₄O₇": 1, "H₂O": 3}, "free_energy_kJ_per_mol": 0}, {"form": "[Bi(C₆H₄O₇)(H₂O)₄]⁻", "spin": "singlet", "shape": "capped trigonal prismatic", "donors": {"alcohol O of C₆H₄O₇": 1, "carboxyl O (like atom 4) of C₆H₄O₇": 1, "carboxyl O (like atom 2) of C₆H₄O₇": 1, "H₂O": 4}, "free_energy_kJ_per_mol": 4}, {"form": "[Bi(C₆H₄O₇)(H₂O)₄]⁻", "spin": "singlet", "shape": "pentagonal bipyramidal", "donors": {"alcohol O of C₆H₄O₇": 1, "carboxyl O (like atom 4) of C₆H₄O₇": 1, "carboxyl O (like atom 2) of C₆H₄O₇": 1, "H₂O": 4}, "free_energy_kJ_per_mol": 10}, {"form": "[Bi(C₆H₄O₇)(H₂O)₃]⁻", "spin": "singlet", "shape": "octahedral", "donors": {"alcohol O of C₆H₄O₇": 1, "carboxyl O (like atom 4) of C₆H₄O₇": 1, "carboxyl O (like atom 2) of C₆H₄O₇": 1, "H₂O": 3}, "free_energy_kJ_per_mol": 22}]}, "its_clusters_with_outer_waters": [{"hydrogen_bonds_given_to_the_outer_waters": 5, "hydrogen_bonds_taken_from_them": 10, "ωB97M-V_charge_on_them_e": -0.32, "B3LYP-D4_bonds_to_the_centre_Å": {"alcohol O of C₆H₄O₇": [2.13], "carboxyl O (like atom 2) of C₆H₄O₇": [2.351], "carboxyl O (like atom 4) of C₆H₄O₇": [2.495], "H₂O": [2.484, 2.538, 2.548]}, "ωB97M-V_chemical_potential_less_that_with_no_outer_waters_kJ_per_mol": -34.7}], "the_first_cluster's_B3LYP-D4_atoms_Å": "Bi 0.000 0.000 0.000; O -0.050 2.129 0.045; C 1.041 2.760 0.702; C 1.264 4.094 -0.031; C 1.395 3.848 -1.530; O 2.202 2.948 -1.902; O 0.694 4.535 -2.329; C 0.670 2.983 2.180; C 0.084 1.758 2.871; O 0.335 0.594 2.400; O -0.622 1.942 3.892; C 2.345 1.907 0.643; O 2.231 0.683 0.289; O 3.419 2.430 0.988; H 0.422 4.766 0.173; H 2.184 4.575 0.334; H -0.063 3.798 2.254; H 1.553 3.298 2.759; O -1.837 0.260 -1.652; O -2.254 -0.224 1.166; O 1.078 0.430 -2.257; H -2.629 0.745 -1.309; H -1.585 0.671 -2.512; H -2.951 0.362 0.795; H -2.316 -0.152 2.153; H 0.431 0.551 -2.995; H 1.514 1.311 -2.154; O -1.675 5.568 -1.495; H -2.237 5.580 -2.284; H -0.797 5.227 -1.809; O 0.527 3.302 -4.767; H 1.419 2.934 -4.907; H 0.607 3.793 -3.906; O 5.037 0.648 -2.972; H 5.267 1.199 -2.189; H 4.456 -0.047 -2.589; O -3.820 1.490 -0.302; H -4.755 1.636 -0.509; H -3.408 2.378 -0.113; O -2.304 3.572 0.303; H -2.165 4.321 -0.326; H -1.478 3.027 0.222; O -0.844 1.101 -4.059; H -0.397 1.937 -4.375; H -1.042 0.578 -4.850; O 3.353 2.494 -4.302; H 3.965 1.789 -3.993; H 2.907 2.762 -3.461; O 5.606 2.133 -0.671; H 6.309 1.701 -0.165; H 4.837 2.172 -0.053; O -2.417 -0.147 3.913; H -1.803 -0.903 4.013; H -1.818 0.629 4.026; O -0.077 -1.753 3.737; H 0.117 -0.912 3.254; H -0.109 -2.433 3.047; O -2.783 3.693 3.065; H -2.612 3.707 2.097; H -2.055 3.151 3.428; O 3.286 -1.132 -1.646; H 2.480 -0.785 -2.082; H 3.263 -0.639 -0.804"}], "run_times": ["a search by a learned potential (OrbMol-v2, with a cheap continuum), with single points and forces by B3LYP-D4 in C-PCM water in PySCF, 2 runs (36 to 37 atoms): 1,278 to 1,407 s each on 16 vCPUs (AMD EPYC).", "relaxation of the likeliest forms by B3LYP-D4 in C-PCM water, in PySCF, 2 runs (33 to 37 atoms): 1,288 to 1,991 s each on 16 vCPUs (Intel Xeon).", "a search by a learned potential (OrbMol-v2, with a cheap continuum), with single points by B3LYP-D4 in C-PCM water in PySCF (3 atoms): 18 s on 8 vCPUs (AMD EPYC).", "relaxation of the likeliest forms by B3LYP-D4 in C-PCM water, in PySCF (3 atoms): 17 s on 4 vCPUs (AMD EPYC).", "vibrations by B3LYP-D4 in C-PCM water, in PySCF (3 atoms): 5 s on 4 vCPUs (AMD EPYC).", "def2-TZVPD single points in PySCF, in four functionals in SMD water, and in ωB97M-V also in C-PCM and a vacuum (3 atoms): 11 s on 4 vCPUs (AMD EPYC).", "def2-TZVPD single points in PySCF, in four functionals in SMD water, and in ωB97M-V also in C-PCM and a vacuum, 7 runs (24 to 31 atoms): 774 to 1,386 s each on 8 vCPUs (AMD EPYC, Intel Xeon).", "def2-TZVPD single points in PySCF, in four functionals in SMD water, and in ωB97M-V also in C-PCM and a vacuum (37 atoms): 966 s on 16 vCPUs (AMD EPYC).", "vibrations by B3LYP-D4 in C-PCM water, in PySCF, 4 runs (24 to 28 atoms): 1,096 to 2,088 s each on 16 vCPUs (AMD EPYC, Intel Xeon).", "vibrations by B3LYP-D4 in C-PCM water, in PySCF, 2 runs (30 to 31 atoms): 1,297 to 1,968 s each on 32 vCPUs (AMD EPYC, Intel Xeon).", "a search for forms with more bound waters by a learned potential (OrbMol-v2, with a cheap continuum), with single points by B3LYP-D4 in C-PCM water in PySCF, 2 runs (33 to 34 atoms): 238 to 310 s each on 8 vCPUs (AMD EPYC).", "a search of outer waters by a learned potential (OrbMol-v2, with a cheap continuum), 7 runs (60 to 70 atoms): 808 to 1,776 s each on 32 vCPUs (AMD EPYC, Intel Xeon).", "relaxation with outer waters by B3LYP-D4 in C-PCM water, in PySCF, 7 runs (60 to 70 atoms): 719 to 1,439 s each on 32 vCPUs (AMD EPYC, Intel Xeon).", "def2-TZVPD single points in PySCF, in three functionals in SMD water, 4 runs (66 to 70 atoms): 1,022 to 1,392 s each on 60 vCPUs (AMD EPYC, Intel Xeon).", "def2-TZVPD single points in PySCF, in three functionals in SMD water, 3 runs (60 to 63 atoms): 1,008 to 1,510 s each on 32 vCPUs (AMD EPYC).", "vibrations with outer waters by B3LYP-D4 in C-PCM water, in PySCF, 9 runs (63 to 67 atoms): 3,198 to 8,167 s each on 32 vCPUs (AMD EPYC, Intel Xeon)."]}